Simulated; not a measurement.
{"property": "core-level binding energies and their shifts (XPS)", "surface": "bare monoclinic HfO₂(001)", "species": "Si2Cl6 (hexachlorodisilane), after a reaction on the surface. It is split into Cl4Si2 (bonded to the surface's O) and 2 × Cl (bonded to the surface's Hf). Within the adsorbate 2 Si–Cl bonds opened. Within the slab 4 Hf–O bonds opened and 3 Hf–O bonds formed.", "structure_from": "r²SCAN+rVV10 in our DFT code relaxed it, after a search with a learned potential. That search was for the whole adsorbate and met this product on the way, so other products may lie lower, and the barrier to it wasn't calculated. In that functional it lies at -5.07 eV from the clean slab and the free adsorbate.", "series": ["Core levels of the products of the adsorption of Si2Cl6 on monoclinic HfO₂(001), changing how the surface is ended"], "slab": "The slab was cut from the bulk crystal, with 4 trilayers, of which the lowest is held. Its back is bare and relaxed. Here its cell has 64 O, 32 Hf, 2 Si and 6 Cl in all, on 1.06 nm², which makes 0.95 of the added species per nm². The clean face is metastable, as a rearranged form of a slab of 96 atoms lies about 0.4 eV lower in r²SCAN+rVV10.", "definition": "A binding energy is the energy that takes one electron out of that atom's core shell, with the other electrons relaxed and the nuclei held, as in the main line of an X-ray photoelectron spectrum (XPS). It counts from the clean face's vacuum level, with the substrate's own lines held where they are on the clean face, as spectra are aligned in practice. A measured spectrum counts from the sample's Fermi level, and so lies several eV lower, so it's the distances between the lines here, the substrate's included, that compare with one. A shift is this line less the other, so that a positive one is a higher binding energy. Its initial-state part is the change in the depth of the shell's Kohn–Sham level without a hole, and its final-state part is the rest, which is negative where the hole is better screened. Satellites, multiplets and vibrations are left out.", "method": "Plane-wave PAW DFT in VASP 6.6.1, in r²SCAN, HSE06 and PBEsol, all on that one structure, with a cutoff of 450 eV, real-space projectors, Gaussian smearing of 0.05 eV, the Γ point, and the Coulomb kernel cut off across the vacuum. The PAW files are O, Hf_sv_GW, Si_GW and Cl_GW. Each energy is the difference of two self-consistent total energies, with and without the hole (ΔSCF). The hole is spherical and has no spin, and the rest of the core is frozen. The runs have no spin. The electron leaves the slab. Our own classical correction turns the thin slab, with a hole in every cell, into a thick solid with one hole. It treats the hole as a charge in a layered dielectric (after Komsa and Pasquarello, Phys. Rev. Lett. 110, 095505, 2013), whose permittivity is the slab's own answer to a field in r²SCAN. With a hole the bands' fillings are held, with few or no empty bands, so VASP's warnings of too few bands and of their order are expected. The energy is minimised until a step gains under 3 meV, or for at most 16 steps (twice, if those still gain over 30), in PBEsol from the ground state's orbitals, and then in each other functional from the last one's. That aims at the state which grows out of the ground state, though where the hole pulls an empty level down, electrons can drift into it. Charges are Bader's, from critic2, and count the hole's own. They're only a rough guide to a shift, since a hole makes its atom's basin swell, and the border between two atoms of one element moves easily. So a species' gain of Bader electrons overstates what the hole draws from the slab, most of all where its atom is bonded to the surface. A bond here is a distance within about 0.4 Å of the sum of two covalent radii.", "scale": "The calculation gives only differences, so each functional is made to match one measured line of each element, which no shift depends on: Si 2p3/2 at 107.1 eV in SiH4 gas (our estimate from the 107.3 eV that Ozaki et al., 2016 give for Si 2p, which we take for the doublet's centre); Cl 2p3/2 at 207.39 eV in HCl gas (as given by Beach, 1985); O 1s at 539.9 eV in H2O gas (as given by Ozaki et al., 2016); Hf 4f7/2 at 14.2 eV from the Fermi level in hafnium (as given by the X-Ray Data Booklet), with HSE06 made to match r²SCAN on HfCl4 gas instead. ", "known_errors": "Our lab check was on OH, water and small molecules on oxides, half of them on TiO₂. r²SCAN missed 14 measured shifts between two lines of one element in one sample by 0.30 eV on average, or 11% of their mean size (HSE06 by 0.31 eV and PBEsol by 0.29 eV), and by 1.1 at most, and had the right sign in 14 of the 14 of 0.2 eV or more. It missed 4 distances between lines of unlike elements by 0.34 eV on average, or 0.16% (HSE06 by 0.26 eV and PBEsol by 0.53 eV), and by 0.5 at most. That met our own marks. It had no case like this one, with such a species on this sort of substrate, so these values' errors may be larger. A transition metal's own line in a compound is less sure: r²SCAN missed 6 measured shifts of Ti, Cr, Fe and Co between gases by 0.45 eV on average, or 18% (HSE06 by 0.30 eV). The scale of Hf is set in a metallic crystal, and carries over to other materials less well. On such scales r²SCAN's binding energies of gases were off from measurements by -0.1 to +0.1 eV for Sn, -1.2 to -0.3 eV for Ti, -1.1 to -0.3 eV for Cr, +0.3 to +0.4 eV for Fe and +0.2 to +0.9 eV for Co (at most 0.3%), and no other element was tested. A distance between such a line and another element's has that error too, and shifts between like compounds should be surer. On the molecules by which we chose the PAW files, r²SCAN's shifts differed on average from those of all-electron PySCF, whose whole core relaxes, by 0.18 eV for Si (7%; 6 molecules; 0.11 eV in the final-state part alone), 0.09 eV for Cl (3%; 7 molecules; 0.03 eV in the final-state part alone), 0.03 eV for O (2%; 8 molecules; 0.05 eV in the final-state part alone) and 0.04 eV for Hf (2%; 3 molecules; 0.25 eV in the final-state part alone). In tests on a few insulators and semiconductors, a line moved by 0.03 eV on average and 0.16 at most with the holes twice as far apart, at the same coverage (21 holes, in PBEsol); by 0.03 eV on average and 0.10 at most with a thicker slab (9 holes, in PBEsol); by 0.01 eV on average and 0.08 at most with a finer k-mesh (15 holes, in PBEsol); by 0.03 eV on average and 0.13 at most with a cutoff of 600 eV and exact projectors (9 holes, in r²SCAN). Between our thin slabs of one compound, the distance of the substrate's own lines from each other varies by up to about 0.4 eV (0.7 in SrTiO₃). No shift of a surface species from a free molecule was checked against measurements, and such a one also has the error of the face's vacuum level. The lines are for this coverage, and include the field of the species in the other cells. In three PBEsol tests outside metals, a quarter of the coverage moved a line by 0.14 to 0.37 eV, or 14 to 27% of the species' change to the vacuum level. A line also depends on its structure: bonds 0.02 Å shorter moved one molecule's Hf 4f by 0.22 eV.", "not_calculated": "The lines of 3 further sorts of atom in or beside the species.", "substrate": {"about": "Its own lines are of a hole on one atom near the clean slab's middle, which is only 5 Å under its outermost atoms, moved by their initial-state shifts to the mean of that element's atoms there.", "binding_energy_eV": {"Hf 4f7/2": {"r²SCAN": 22.11, "HSE06": 22.1, "PBEsol": 21.76}, "O 1s": {"r²SCAN": 536.05, "HSE06": 536.04, "PBEsol": 536.18}}, "standard_deviation_of_those_atoms'_levels_in_r²SCAN_eV": {"Hf": 0.02, "O": 0.19}, "electronic_permittivity_in_the_slab's_middle_in_r²SCAN": 4.2, "change_of_the_vacuum_level_from_the_clean_face's_in_r²SCAN_eV": 0.88}, "lines": [{"line": "Si 2p3/2", "atom": "Si1", "which_is": "Si in Cl4Si2, bonded to 2 Cl and Si, and to O of the surface", "atoms_like_it_with_itself": 2, "bond_lengths_ang": {"Cl": [2.03, 2.04], "Si": [2.34], "surface O": [1.61]}, "height_over_the_clean_face's_outermost_heavy_atom_ang": 2.2, "binding_energy_eV": {"r²SCAN": 107.12, "HSE06": 107.21, "PBEsol": 107.05}, "shifts": [{"from": "free Si2Cl6's Si bonded to 3 Cl and Si", "eV": {"r²SCAN": -2.06, "HSE06": -2.09, "PBEsol": -2.0}, "initial-state_part_in_r²SCAN_eV": -1.22, "final-state_part_in_r²SCAN_eV": -0.84}], "in_r²SCAN": {"bader_charge_without_and_with_the_hole_e": [2.4, 1.7], "species'_gain_of_bader_electrons_with_the_hole": 0.3, "range_of_the_like_atoms'_initial-state_shifts_from_this_one_eV": [0.0, 0.27], "correction_for_the_hole's_images_already_included_eV": 3.48}}, {"line": "Cl 2p3/2", "atom": "Cl2", "which_is": "Cl, bonded to 2 Hf of the surface", "atoms_like_it_with_itself": 1, "bond_lengths_ang": {"surface Hf": [2.54, 2.76]}, "height_over_the_clean_face's_outermost_heavy_atom_ang": 0.8, "binding_energy_eV": {"r²SCAN": 203.6, "HSE06": 203.59, "PBEsol": 203.68}, "shifts": [{"from": "free Si2Cl6's Cl bonded to Si", "eV": {"r²SCAN": -2.86, "HSE06": -2.87, "PBEsol": -2.74}, "initial-state_part_in_r²SCAN_eV": -1.43, "final-state_part_in_r²SCAN_eV": -1.43}], "in_r²SCAN": {"bader_charge_without_and_with_the_hole_e": [-0.67, 0.02], "species'_gain_of_bader_electrons_with_the_hole": 0.22, "correction_for_the_hole's_images_already_included_eV": 3.2}}, {"line": "Cl 2p3/2", "atom": "Cl3", "which_is": "Cl, bonded to 2 Hf of the surface", "atoms_like_it_with_itself": 1, "bond_lengths_ang": {"surface Hf": [2.51, 2.79]}, "height_over_the_clean_face's_outermost_heavy_atom_ang": 0.2, "binding_energy_eV": {"r²SCAN": 204.89, "HSE06": 204.9, "PBEsol": 204.87}, "shifts": [{"from": "free Si2Cl6's Cl bonded to Si", "eV": {"r²SCAN": -1.57, "HSE06": -1.56, "PBEsol": -1.55}, "initial-state_part_in_r²SCAN_eV": -0.17, "final-state_part_in_r²SCAN_eV": -1.4}], "in_r²SCAN": {"bader_charge_without_and_with_the_hole_e": [-0.7, 0.02], "species'_gain_of_bader_electrons_with_the_hole": 0.19, "correction_for_the_hole's_images_already_included_eV": 3.13}}, {"line": "Cl 2p3/2", "atom": "Cl4", "which_is": "Cl in Cl4Si2, bonded to Si", "atoms_like_it_with_itself": 4, "bond_lengths_ang": {"Si": [2.03]}, "height_over_the_clean_face's_outermost_heavy_atom_ang": 3.6, "binding_energy_eV": {"r²SCAN": 204.59, "HSE06": 204.57, "PBEsol": 204.62}, "shifts": [{"from": "free Si2Cl6's Cl bonded to Si", "eV": {"r²SCAN": -1.87, "HSE06": -1.89, "PBEsol": -1.8}, "initial-state_part_in_r²SCAN_eV": -1.03, "final-state_part_in_r²SCAN_eV": -0.84}], "in_r²SCAN": {"bader_charge_without_and_with_the_hole_e": [-0.74, 0.03], "species'_gain_of_bader_electrons_with_the_hole": 0.18, "range_of_the_like_atoms'_initial-state_shifts_from_this_one_eV": [-0.03, 0.31], "correction_for_the_hole's_images_already_included_eV": 3.62}}, {"line": "O 1s", "atom": "O5", "which_is": "surface O bonded to 2 Hf, and to Si of the species", "atoms_like_it_with_itself": 1, "bond_lengths_ang": {"Hf": [2.18, 2.19], "species Si": [1.65]}, "height_over_the_clean_face's_outermost_heavy_atom_ang": 0.3, "binding_energy_eV": {"r²SCAN": 536.69, "HSE06": 536.67, "PBEsol": 536.76}, "shifts": [{"from": "the substrate's own line", "eV": {"r²SCAN": 0.64, "HSE06": 0.62, "PBEsol": 0.58}, "initial-state_part_in_r²SCAN_eV": 0.21, "final-state_part_in_r²SCAN_eV": 0.43}], "in_r²SCAN": {"bader_charge_without_and_with_the_hole_e": [-1.5, -0.89], "correction_for_the_hole's_images_already_included_eV": 3.24}}, {"line": "Hf 4f7/2", "atom": "Hf6", "which_is": "surface Hf bonded to 6 O, and to Cl of the species", "atoms_like_it_with_itself": 1, "bond_lengths_ang": {"O": [1.96, 2.11, 2.19, 2.2, 2.21, 2.36], "species Cl": [2.54]}, "height_over_the_clean_face's_outermost_heavy_atom_ang": -1.0, "binding_energy_eV": {"r²SCAN": 22.26, "HSE06": 22.24, "PBEsol": 21.89}, "shifts": [{"from": "the substrate's own line", "eV": {"r²SCAN": 0.15, "HSE06": 0.14, "PBEsol": 0.14}, "initial-state_part_in_r²SCAN_eV": 0.11, "final-state_part_in_r²SCAN_eV": 0.04}], "in_r²SCAN": {"bader_charge_without_and_with_the_hole_e": [2.62, 2.73], "correction_for_the_hole's_images_already_included_eV": 3.07}}, {"line": "Hf 4f7/2", "atom": "Hf7", "which_is": "surface Hf bonded to 5 O, and to Cl of the species", "atoms_like_it_with_itself": 2, "bond_lengths_ang": {"O": [1.97, 1.98, 1.98, 2.13, 2.45], "species Cl": [2.76]}, "height_over_the_clean_face's_outermost_heavy_atom_ang": -0.9, "binding_energy_eV": {"r²SCAN": 21.81, "HSE06": 21.8, "PBEsol": 21.49}, "shifts": [{"from": "the substrate's own line", "eV": {"r²SCAN": -0.3, "HSE06": -0.3, "PBEsol": -0.27}, "initial-state_part_in_r²SCAN_eV": -0.44, "final-state_part_in_r²SCAN_eV": 0.14}], "in_r²SCAN": {"bader_charge_without_and_with_the_hole_e": [2.57, 2.7], "range_of_the_like_atoms'_initial-state_shifts_from_this_one_eV": [0.0, 0.07], "correction_for_the_hole's_images_already_included_eV": 3.04}}, {"line": "Hf 4f7/2", "atom": "Hf8", "which_is": "surface Hf bonded to 5 O, and to Cl of the species", "atoms_like_it_with_itself": 1, "bond_lengths_ang": {"O": [1.93, 2.03, 2.11, 2.14, 2.18], "species Cl": [2.79]}, "height_over_the_clean_face's_outermost_heavy_atom_ang": -0.9, "binding_energy_eV": {"r²SCAN": 22.29, "HSE06": 22.3, "PBEsol": 21.93}, "shifts": [{"from": "the substrate's own line", "eV": {"r²SCAN": 0.18, "HSE06": 0.19, "PBEsol": 0.17}, "initial-state_part_in_r²SCAN_eV": 0.1, "final-state_part_in_r²SCAN_eV": 0.08}], "in_r²SCAN": {"bader_charge_without_and_with_the_hole_e": [2.59, 2.71], "correction_for_the_hole's_images_already_included_eV": 3.07}}, {"line": "O 1s", "atom": "O9", "which_is": "surface O bonded to Hf, and to Si of the species", "atoms_like_it_with_itself": 1, "bond_lengths_ang": {"Hf": [1.94], "species Si": [1.61]}, "height_over_the_clean_face's_outermost_heavy_atom_ang": 0.8, "binding_energy_eV": {"r²SCAN": 536.14, "HSE06": 536.09, "PBEsol": 536.24}, "shifts": [{"from": "the substrate's own line", "eV": {"r²SCAN": 0.1, "HSE06": 0.05, "PBEsol": 0.06}, "initial-state_part_in_r²SCAN_eV": -0.46, "final-state_part_in_r²SCAN_eV": 0.56}], "in_r²SCAN": {"bader_charge_without_and_with_the_hole_e": [-1.45, -0.85], "correction_for_the_hole's_images_already_included_eV": 3.29}}], "agreement_of_the_functionals": {"shifts_whose_sign_they_agree_on": 8, "shifts_whose_sign_they_disagree_on": 0, "other_shifts_within_0.1_eV_of_zero_in_one_or_more": 1, "their_mean_span": "0.06 eV, or 5% of the shifts' mean size"}, "clean_face's_top_atoms'_binding_energies_in_r²SCAN_eV": ["O bonded to 2 Hf, 0.3 Å deep: 535.15", "Hf bonded to 5 O, 0.9 Å deep: 22.14", "Hf bonded to 6 O, 1.1 Å deep: 21.97", "O bonded to 3 Hf, 1.7 Å deep: 536.33", "O bonded to 4 Hf, 2.0 Å deep: 536.36", "O bonded to 4 Hf, 2.6 Å deep: 536.13"], "structure": {"about": "In Å, with z along the outward normal. The atoms with lines are numbered, and the rest of the species and the slab's nearest atoms follow.", "cell_ang": [[10.179, 0.0, 0.0], [0.0, 10.368, 0.0], [0.0, 0.0, 24.0]], "atoms": ["Si1 0.00 0.00 0.00", "Cl2 -0.02 -3.07 -1.43", "Cl3 5.65 -0.85 -2.02", "Cl4 -1.09 -1.01 1.39", "O5 2.35 -1.16 -1.91", "Hf6 1.67 -2.71 -3.29", "Hf7 -1.22 -4.90 -3.11", "Hf8 3.37 0.36 -3.10", "O9 -0.71 -0.08 -1.45", "Si 2.14 -0.90 -0.29", "Cl 3.60 0.48 0.21", "Cl 2.57 -2.55 0.80", "Cl 0.14 1.95 0.58", "O 2.22 1.66 -2.26", "Hf 8.45 0.50 -3.00", "O 2.71 -4.04 -2.29", "O 0.04 -6.24 -2.39", "O 0.08 -3.82 -4.13", "O -2.72 -3.89 -2.31", "O 4.78 1.63 -3.83", "O 3.00 -1.30 -4.36", "O -2.29 -6.31 -4.29", "O 2.45 1.24 -4.81", "O 2.63 -3.88 -4.89", "O 0.56 -1.46 -4.97", "O -2.44 -3.77 -4.91", "Hf 6.66 -2.59 -3.51", "O 7.34 1.83 -2.16", "O 9.85 1.59 -3.88", "O 0.41 3.70 -5.24", "O 5.67 -1.50 -5.20", "O 8.05 -1.18 -4.18", "Hf 3.92 -5.11 -3.33", "Hf 3.95 2.43 -5.68", "Hf 1.14 2.88 -3.37", "Hf 1.71 -0.23 -6.04", "Hf 4.08 -2.68 -5.75"]}, "run_times": ["the ground state of a slab in VASP, in PBEsol and then r²SCAN and then HSE06, with its answer to a field (104 atoms): 2,059 s on 16 vCPUs (AMD EPYC).", "a core hole of a slab in VASP, in PBEsol and then r²SCAN and then HSE06, 9 runs (104 atoms): 1,038 to 1,829 s each on 16 vCPUs (AMD EPYC, Intel Xeon)."]}